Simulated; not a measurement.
{"formula": "OsSe2", "space_group": "Pa-3", "property": "relaxed structure and ground state", "method": {"name": "r²SCAN0", "program": "dft", "in_general": "The crystal is relaxed with density functional theory in a plane-wave PAW code, using r²SCAN0, a hybrid of r²SCAN with a quarter of exact exchange, with spin. DFT starts from a learned potential's guess (PET-MAD or PET-OMat) where that lies near the starting structure, and from the starting structure too where the guess goes far. A few collinear magnetic orders are tried wherever a moment survives, and the relaxation keeps the starting symmetry unless such an order lowers it. All this is at 0 K, for perfectly ordered crystals, without zero-point energy, spin–orbit coupling, a Hubbard U or long-range dispersion forces. Here r²SCAN relaxes each crystal first and searches its magnetic orders. r²SCAN0 then relaxes it again on a coarser k-mesh, and its energy is corrected to the usual mesh by the change that r²SCAN shows between the two. In HSE06, where we tested it, that leaves an error of about 2 meV per atom in an insulator, and up to 20 in a metal. Where both functionals give a crystal no moments and a gap of over 0.15 eV, and r²SCAN shows that the coarser mesh displaces its structure, that is corrected in the same way.", "caveats": ["Here k is in the reciprocal axes of the conventional cell. r²SCAN0 is meant for wide gaps. In our tests, those that it put under 5 eV were 0.8 eV too wide on average."]}, "structure": {"cell": {"a": 5.928}, "sites": [["Os", "4a", 0, 0, 0], ["Se", "8c", 0.3814, 0.3814, 0.3814]], "relaxed_in": "r²SCAN0", "starting_structure": "a measured one from the Crystallography Open Database", "before_relaxation": {"space_group": "Pa-3", "cell": {"a": 5.946}, "sites": [["Os", "4a", 0, 0, 0], ["Se", "8c", 0.382, 0.382, 0.382]]}}, "values": {"volume_Å3_per_atom": 17.36, "density_g_per_cm3": 11.1, "formation_energy_eV_per_atom": -0.427, "band_gap_eV": 1.62, "least_direct_gap_eV": 1.76, "magnetic_order": "none"}, "measured": ["Measured at an unlisted temperature: a = 5.946 Å (Stassen and Heyding, Canadian Journal of Chemistry, 1968; COD 9012407). The relaxed volume is 0.9% smaller. In the measured cell, the relaxed fractional coordinates put every atom within 0.01 Å of its measured place."], "notes_on_the_results": {"notes": ["Relaxed OsSe₂: space group Pa-3, 12 atoms in the primitive cell, 17.36 Å³ per atom, 11.10 g/cm³", "Neighbours: Os has 6 Se at 2.47 Å [OsSe₆ octahedron, angles 85 to 95°]. Se has 1 Se at 2.44 Å and 3 Os at 2.47 Å.", "Formation energy: −0.427 eV per atom, from hcp Os (space group P6_3/mmc) and trigonal Se (space group P3_121).", "Magnetism: no moments. No lower state with moments came from a search in r²SCAN, or from a start with high spins in r²SCAN0.", "r²SCAN had relaxed the crystal to 17.78 Å³ per atom.", "Band gap (r²SCAN0): 1.62 eV, indirect, from a point near k = (0.4, 0, 0) to Γ. The least direct gap is 1.76 eV, at Γ. On this structure r²SCAN's gap is 0.24 eV, and its least direct gap is 0.56 eV. Here k is in the reciprocal axes of the conventional cell. r²SCAN0 is meant for wide gaps. In our tests, those that it put under 5 eV were 0.8 eV too wide on average."]}, "run_times": {"this_calculation": ["r²SCAN single point, 7 runs (12 atoms): from 5 s (54 k-points) to 25 s (250 k-points, spin-polarised, light settings) on 4 vCPUs, summing to 82 s.", "r²SCAN relaxation (12 atoms, 250 k-points, 5 steps): 14 s on 4 vCPUs (AMD EPYC 9R14).", "r²SCAN+U single point, 2 runs (12 atoms): 7 s (54 k-points, spin-polarised) and 11 s (250 k-points) on 4 vCPUs (AMD EPYC).", "r²SCAN0 single point, 3 runs (12 atoms): from 38 s (54 k-points) to 80 s (54 k-points, spin-polarised) on 16 vCPUs, summing to 2.6 min.", "r²SCAN0 single point, 2 runs (12 atoms, 54 k-points): 75 s and 2.2 min (spin-polarised) on 16 vCPUs (AMD EPYC).", "PBEsol+U single point (12 atoms, 3×3×3 k-mesh, spin-polarised): 6 s on 4 vCPUs (AMD EPYC).", "r²SCAN0 relaxation (12 atoms, 54 k-points, 5 steps): 2.0 min on 16 vCPUs (Intel Xeon).", "r²SCAN single point with band energies, 2 runs (12 atoms, 108 k-points): 7 s (bands at 15 k-points) and 11 s (bands at 65 k-points) on 4 vCPUs (AMD EPYC).", "r²SCAN0 single point with band energies (12 atoms, 5×5×5 k-mesh, bands at 1 k-point): 97 s on 16 vCPUs (AMD EPYC).", "Together these used 2.7 vCPU-hours."]}}